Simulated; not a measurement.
{"formula": "NaBiMnF6", "space_group": "P-31c", "property": "magnetic ground state among collinear orders", "method": {"name": "r²SCAN+U (U = 1.7 eV on Mn)", "program": "dft", "known_error": "On oxides and halides with a U in our tests, it told rightly whether a magnet has a net moment or is an antiferromagnet in 158 of 184, missed measured ordered moments by 0.3 μB on average, and gave an order to 10 of 11 that really have none. Its competing phases and elements may have used any of our builds. Put on one zero, their energies agreed within 0.13 meV per atom in nine of ten, but about one magnetic run in fifty ended in another state."}, "notes": ["The moments are spins alone, and a site's is that within a sphere whose radius is about 0.4 of its atom's shortest bond.", "The values with spin–orbit coupling rest on a further run, with no atom moved and the spins started along c. All the others leave it out.", "In our tests on five chlorides and bromides, the gap in r²SCAN with a U was up to 1.5 eV too narrow. We have tested no fluoride, whose gap may be several eV too narrow.", "With spin–orbit coupling a gap in r²SCAN+U is usually too narrow, so it needn't be nearer the real one than the gap without."], "caution": "Some of these results are doubtful; see the notes after them.", "structure": {"cell": {"a": 5.575, "c": 9.912}, "sites": [["Na", "2c", "1/3", "2/3", 0.25], ["Bi", "2b", 0, 0, 0], ["Mn", "2d", "2/3", "1/3", 0.25], ["F", "12i", 0.0211, 0.3453, 0.6324]], "relaxed_in": "r²SCAN+U (U = 1.7 eV on Mn)", "starting_structure": "a calculated one from the Alexandria database"}, "values": {"magnetic_order": "antiferromagnetic", "kind_of_order_is_decided_in_this_method": true, "net_moment_μB_per_formula_unit": 0.0, "site_moments_μB": {"Mn": [4.26, -4.26]}, "with_spin_orbit": {"sizes_of_spin_moments_μB": {"Mn": 4.26}}, "without_it_on_the_same_k_points": {"sizes_of_spin_moments_μB": {"Mn": 4.26}}, "list_of_orders": [{"order": "the ground state's order (spins opposed in 2/3 of the Mn–Mn pairs at 5.57 Å and 1/3 at 5.91 Å)", "energy_meV_per_magnetic_atom": -0.9}, {"order": "spins opposed in none of the Mn–Mn pairs at 5.57 Å and all at 5.91 Å", "energy_meV_per_magnetic_atom": -0.6}, {"order": "spins opposed in 2/3 of the Mn–Mn pairs at 5.57 Å and half at 5.91 Å", "energy_meV_per_magnetic_atom": -0.4}, {"order": "spins opposed in none of the Mn–Mn pairs at 5.57 Å and half at 5.91 Å", "energy_meV_per_magnetic_atom": -0.3}, {"order": "parallel spins", "energy_meV_per_magnetic_atom": 0}]}, "ground_state": {"method": "r²SCAN+U", "program": "dft", "energy_above_hull_meV_per_atom": 41}, "notes_on_the_results": {"notes": ["By their coarse meshes of k-points, the list's energies can be several meV off.", "Spins are opposed in 2/3 of the Mn–Mn pairs at 5.57 Å and in 1/3 at 5.91 Å. The spins form (100) layers 1.6 to 3.2 Å apart, two up and two down.", "This is the lowest state found from six collinear starts. The list's distances and energies, per Mn, are from rougher runs with fewer k-points, on the structure relaxed from parallel spins. With the full k-points, and relaxed only where that promised a gain, this state lies 0.9 meV per Mn below parallel spins. Relaxing this order promised next to no gain, so its structure is the one to which the parallel start relaxed. The list leaves out further states, from +0.1 up.", "The ground state's band edges weren't searched for again with spin–orbit coupling, so its gap with that may be too wide."]}}